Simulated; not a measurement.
{"material": "I4/mmm MoSi₂(110) on Pm-3m Ba₃SnO(111)", "family": "joints between two conductors", "design": {"substrate": "Ba3SnO", "film": "MoSi2", "fit": 1}, "method": "One abrupt interface between two stoichiometric slabs in vacuum, at 0 K, with the film strained to the substrate. Indices are on the axes of each space group's standard setting. Each crystal was relaxed beforehand in r²SCAN+rVV10 in VASP. The learned potential PET-MAD ranked its faces and endings, and with D3 chose the arrangement, and but for magnetic metals and some other magnets set the film's thinning and inner displacements and each slab's far face, which DFT holds as they are. r²SCAN+rVV10 in our DFT code (PAW, 480 eV, dipole correction) relaxed up to 6 Å on each side of the interface, and the same atoms of each slab alone, for up to three pairs of endings. The values are those of the pair with the highest work of separation less the cost of its two cuts, which is the potential's less what the bare slabs gain in DFT.", "check_against_measurements": {"summary": "The works were compared with published values for 30 pairs. The 6 pairs of solid elements, whose values rest on estimated surface energies, were 0.27 J/m² off (root mean square), but the 24 of a metal on a carbide, nitride or boride, mostly measured as liquid drops and then raised by 28% (the median by which the solid metals' calculated surface energies exceed their liquids' measured surface tensions), were 1.3 J/m² too high on average, and their differences hardly beat predicting none (1.15 against 1.26 J/m²). The work functions of 41 faces, nearly all of elements, were 0.31 eV off, and 0.11 eV too low on average. Works between other compounds, and the distance, are unchecked. About a fifth of the library was added after this comparison: most of its magnets, ordered alloys and semimetals, every crystal of over 24 atoms, and those with Pr, Nd or a noble gas.", "properties": {"work of separation": {"bar": "missed, with an error in a change of 1.18 J/m², against a bar of 0.45 and 1.44 for predicting no change", "least_change_taken_as_resolved": "1.45 J/m²"}, "contact potential": {"bar": "missed, with an error in a change of 0.41 eV, against a bar of 0.30 and 0.82 for predicting no change", "least_change_taken_as_resolved": "0.45 eV"}}}, "warnings": ["Nothing tests how far the two crystals would react in time, or whether this interface could be grown. Other faces, endings or oxygen contents can give very different values."], "caution": "Some of these results are doubtful; see the notes after them.", "substrate": {"formula": "Ba3SnO", "space_group": "Pm-3m", "lattice_lengths_A": [5.438, 5.438, 5.438], "face": "(111)", "cells_in_the_ending": 1, "outer_planes_before_relaxing": "Ba₃Sn, O at 1.6 Å", "on_the_relaxed_bare_face": "each element's outermost atom lies at a depth of 0.0 Å for Ba, 0.1 Å for Sn and 1.3 Å for O", "bare_work_function_eV": 2.58}, "film": {"formula": "MoSi2", "space_group": "I4/mmm", "lattice_lengths_A": [3.198, 3.198, 7.817], "face": "(110)", "cells_in_the_ending": 1, "outer_planes_before_relaxing": "MoSi₂, MoSi₂ at 2.3 Å", "on_the_relaxed_bare_face": "each element's outermost atom lies at a depth of 0.0 Å for Si and 0.1 Å for Mo", "note": "The lattice lengths are the unstrained crystal's, and the bare levels the strained film's.", "bare_work_function_eV": 4.14}, "fit": "3 cells of MoSi₂(110) on 1 of Ba₃SnO(111), with [3-3-1] along [10-1], in 51.2 Å² and 74 atoms; the film is strained by −1.6% and −1.8% in the plane and +0.5% along its normal", "values": {"work_of_separation_J_per_m2": 1.76, "shortest_distance_across_A": 2.91, "contact_potential_eV": 1.56}, "standard_errors": {"contact_potential_eV": 0.09}, "definitions": {"work_of_separation_J_per_m2": "The energy to part the interface into two relaxed slabs, with the film still strained.", "shortest_distance_across_A": "The shortest distance between an atom of the substrate and one of the film.", "contact_potential_eV": "The film's work function less the substrate's, on the bare faces that join.", "standard_errors": "Rough allowances for tied endings, a field in a slab, charge in r²SCAN's bands or a semimetal's gap on the k-mesh. They aren't statistical, and leave out the method's own error."}, "search": ["the learned potential PET-MAD, with D3's dispersion, relaxed 32 placings of 2 pairs of endings, and has a work of separation of 1.96 J/m² for this one", "Ba₃SnO ends, before relaxing and in one cell of its face, in Ba₃Sn, O at 1.6 Å", "MoSi₂ ends, before relaxing and in one cell of its face, in MoSi₂, MoSi₂ at 2.3 Å"], "other_endings": ["in the same DFT with Ba₃SnO ending in O, Ba₃Sn at 1.6 Å, which ranks 0.11 J/m² behind: contact potential +1.49 eV and work of separation 1.65 J/m², with a bare work function of 2.65 eV for Ba₃SnO and Mo–O nearest across (its joined cell's furthest atom, of O, moved 0.63 Å)"], "bonding": "shortest distance across 2.91 Å (Mo–Sn, the film's atom first); contacts within 1.17 times their covalent radii and 0.7 Å of both atoms' shortest: Mo–Sn 2.0 per nm² at 2.91 Å, Si–Ba 13.7 per nm² at 3.12–3.73 Å, Mo–Ba 5.9 per nm² at 3.32–3.67 Å", "structure": {"cell_A": [[7.69, 0.0, 0.0], [-3.845, 6.66, 0.0], [0.0, 0.0, 38.4]], "symbols": "O Ba Ba Ba Sn O Ba Ba Ba Sn O Ba Ba Ba Sn O Ba Ba Ba Sn Mo Si Si Mo Si Si Mo Si Si Mo Si Si Mo Si Si Mo Si Si Mo Si Si Mo Si Si Mo Si Si Mo Si Si Mo Si Si Mo Si Si Mo Si Si Mo Si Si Mo Si Si Mo Si Si Mo Si Si Mo Si Si", "substrate_atoms": 20, "positions_from_the_learned_potential_A": [[3.84, 2.22, 7.0], [1.92, 3.33, 7.68], [3.84, 0.0, 7.67], [5.77, 3.32, 7.68], [3.85, 6.65, 8.09], [0.0, 4.44, 9.51], [-1.91, 5.54, 10.97], [0.0, 2.24, 10.96], [1.91, 5.54, 10.96], [3.84, 2.22, 11.11], [7.69, -0.0, 12.59], [5.84, 1.05, 14.21], [3.89, 4.39, 13.98], [1.98, 1.1, 14.02], [-0.01, 4.45, 14.21], [3.84, 2.22, 15.73], [1.93, 3.42, 17.09], [3.66, 0.05, 17.25], [5.66, 3.41, 17.24], [7.61, 0.06, 17.31], [-1.17, 5.01, 31.31], [5.23, 2.78, 31.4], [3.96, 0.59, 31.4], [0.75, 3.9, 29.11], [-0.54, 6.12, 29.15], [-1.81, 3.91, 29.15], [-1.18, 5.01, 26.87], [5.23, 2.79, 26.87], [3.95, 0.59, 26.88], [0.74, 3.9, 24.62], [-0.54, 6.12, 24.64], [-1.81, 3.91, 24.63], [-1.18, 5.02, 22.41], [5.22, 2.77, 22.38], [3.96, 0.6, 22.38], [0.73, 3.92, 20.19], [-0.55, 6.12, 20.24], [-1.81, 3.92, 20.25], [2.67, 2.79, 31.31], [1.38, 0.56, 31.4], [3.96, 5.03, 31.4], [4.59, 1.68, 29.11], [3.31, 3.9, 29.15], [2.03, 1.69, 29.15], [2.67, 2.79, 26.87], [1.38, 0.57, 26.87], [3.95, 5.03, 26.88], [4.59, 1.68, 24.63], [3.3, 3.9, 24.62], [2.03, 1.69, 24.62], [2.66, 2.8, 22.37], [1.38, 0.58, 22.33], [3.95, 5.03, 22.33], [4.58, 1.69, 20.21], [3.29, 3.9, 20.09], [2.03, 1.72, 20.06], [6.52, 0.57, 31.31], [1.38, 5.0, 31.4], [0.12, 2.81, 31.4], [-3.1, 6.12, 29.11], [-0.54, 1.68, 29.15], [2.03, 6.13, 29.15], [6.51, 0.57, 26.87], [1.38, 5.01, 26.87], [0.1, 2.81, 26.88], [-3.1, 6.12, 24.62], [-0.54, 1.68, 24.61], [2.04, 6.13, 24.61], [6.52, 0.57, 22.35], [1.39, 5.02, 22.34], [0.11, 2.8, 22.33], [-3.1, 6.13, 20.12], [-0.54, 1.69, 19.92], [2.02, 6.13, 19.96]], "relaxed_positions_A": [[3.84, 2.22, 7.0], [1.92, 3.33, 7.68], [3.84, 0.0, 7.67], [5.77, 3.32, 7.68], [3.85, 6.65, 8.09], [0.0, 4.44, 9.51], [-1.91, 5.54, 10.97], [0.0, 2.24, 10.96], [1.91, 5.54, 10.96], [3.84, 2.22, 11.11], [7.69, 0.0, 12.59], [5.8, 1.07, 14.15], [3.87, 4.4, 14.01], [1.93, 1.13, 14.07], [-0.02, 4.47, 14.18], [3.86, 2.24, 15.68], [1.94, 3.46, 17.18], [3.75, 0.1, 17.23], [5.71, 3.44, 17.19], [7.65, 0.08, 17.38], [-1.17, 5.0, 31.37], [5.23, 2.77, 31.46], [3.97, 0.58, 31.46], [0.75, 3.89, 29.17], [-0.54, 6.11, 29.21], [-1.81, 3.9, 29.21], [-1.18, 5.0, 26.93], [5.23, 2.77, 26.93], [3.95, 0.57, 26.93], [0.75, 3.89, 24.66], [-0.54, 6.11, 24.68], [-1.82, 3.89, 24.67], [-1.18, 5.0, 22.45], [5.23, 2.75, 22.39], [3.96, 0.58, 22.39], [0.73, 3.9, 20.24], [-0.54, 6.08, 20.25], [-1.79, 3.89, 20.27], [2.67, 2.78, 31.37], [1.38, 0.55, 31.46], [3.97, 5.02, 31.46], [4.59, 1.67, 29.17], [3.31, 3.89, 29.21], [2.03, 1.68, 29.21], [2.67, 2.78, 26.93], [1.38, 0.55, 26.93], [3.95, 5.01, 26.93], [4.59, 1.67, 24.68], [3.31, 3.89, 24.66], [2.03, 1.67, 24.66], [2.67, 2.78, 22.42], [1.38, 0.55, 22.34], [3.96, 5.02, 22.36], [4.57, 1.68, 20.2], [3.3, 3.87, 20.15], [2.03, 1.71, 20.12], [6.52, 0.56, 31.37], [1.38, 4.99, 31.46], [0.12, 2.8, 31.46], [-3.1, 6.11, 29.17], [-0.54, 1.67, 29.21], [2.03, 6.12, 29.21], [6.51, 0.56, 26.93], [1.38, 4.99, 26.93], [0.11, 2.79, 26.93], [-3.1, 6.11, 24.67], [-0.54, 1.66, 24.64], [2.03, 6.12, 24.64], [6.52, 0.55, 22.38], [1.39, 5.0, 22.37], [0.11, 2.78, 22.37], [-3.07, 6.08, 20.09], [-0.54, 1.69, 19.81], [2.0, 6.12, 19.96]], "largest_force_eV_per_A": 0.033}, "notes_on_the_results": {"warnings": ["Ba₃SnO has few states at its Fermi level, which its faces, strain or doping can therefore move, and it's calculated without spin–orbit coupling. On this k-mesh its slab shows a gap of 0.18 eV, within which that level is unsure, and the standard errors allow half of it."]}, "run_times": ["structure search with the learned potential PET-MAD and D3 (74 atoms): 225 s on 16 vCPUs (AMD EPYC).", "r²SCAN+rVV10 relaxation of a slab in our DFT code, 3 runs (54 to 74 atoms): 83 to 337 s each on 16 vCPUs (AMD EPYC, Intel Xeon).", "r²SCAN+rVV10 single point of a slab in our DFT code, 2 runs (74 atoms): 231 to 412 s each on 60 vCPUs (Intel Xeon).", "r²SCAN+rVV10 relaxation of a slab in our DFT code, 2 runs (20 atoms): 71 to 164 s each on 16 vCPUs (AMD EPYC, Intel Xeon).", "r²SCAN+rVV10 single point of a slab in our DFT code, 2 runs (20 atoms): 221 to 261 s each on 16 vCPUs (AMD EPYC, Intel Xeon).", "r²SCAN+rVV10 single point of a slab in our DFT code (54 atoms): 110 s on 16 vCPUs (AMD EPYC)."]}